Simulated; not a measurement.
{"formula": "Cu3Sn", "space_group": "P6_3/mmc", "property": "vacancy", "of": {"defect": "Cu vacancy", "charge": 0}, "method": {"name": "r²SCAN supercell, relaxed in a fixed cell", "program": "dft", "known_error": "In 25 pure metals the vacancy's energy was 0.3 eV from the measured one on average and up to 1.1 eV off; no alloy or metallic compound was checked, and of magnetic compounds only two oxides, whose O vacancies were 0.3 and 0.9 eV too high."}, "notes": ["It is in a supercell of 48 atoms that repeats every 9.5 Å.", "The values leave out spin–orbit coupling.", "The remaining notes are on the crystal's structure and ground state.", "r²SCAN puts grey tin, the reference for Sn, about 0.1 eV per atom too far below white tin, the metal (against the real difference in Mehl et al., arXiv:2010.07168). So a metal's formation energy can be about 0.1 eV too high for each Sn atom, as our fit to measured intermetallics also finds, with a wide scatter. That changes its energy above the hull only where elemental Sn is a competing phase."], "caution": "Some of these results are doubtful; see the notes after them.", "structure": {"cell": {"a": 5.512, "c": 4.27}, "sites": [["Cu", "6h", 0.8446, 0.6892, 0.25], ["Sn", "2c", "1/3", "2/3", 0.25]], "relaxed_in": "r²SCAN", "starting_structure": "a calculated one from the Materials Project"}, "values": {"formation_energy_with_its_atom_put_in_its_element_eV": 0.35, "the_same_with_no_atom_moved_eV": 0.46, "element_as": "fcc Cu (space group Fm-3m)", "change_of_net_moment_muB": 0.0}, "ground_state": {"method": "r²SCAN", "program": "dft", "energy_above_hull_meV_per_atom": 26, "magnetic_order": "none"}, "notes_on_the_results": {"notes": ["Relaxing moves the nearest atoms: 8 Cu by between 0.04 Å inwards and 0.07 Å outwards; 4 Sn by 0.10 Å inwards on average.", "The final run's finer k-points lowered the vacancy's energy by 0.09 eV, which is included. A learned potential (PET-OMat) gave DFT its first guess, and found no other low minimum by pushing the atoms around this vacancy.", "The crystal lies above a mixture that has elemental Cu, so Cu's chemical potential in it may be above the element's, which would raise the energy by as much."]}, "run_times": {"this_property": ["The learned potential PET-OMat, relaxations of a supercell with a vacancy (47 atoms, 1 defect position): 60 s on 16 vCPUs (AMD EPYC).", "r²SCAN relaxation in a fixed cell, 2 runs (3×3×3 k-mesh, 4 steps): 48 s (48 atoms) and 61 s (47 atoms) on 16 vCPUs (AMD EPYC).", "r²SCAN single point, 4 runs (47 atoms): from 36 s (3×3×3 k-mesh) to 3.9 min (6×6×6 k-mesh) on 16 vCPUs (AMD EPYC), summing to 7.5 min.", "r²SCAN single point, 2 runs (8 atoms): 7 s (162 k-points) and 21 s (1,296 k-points) on 4 vCPUs (AMD EPYC).", "Together these used 2.8 vCPU-hours.", "Its runs, timed or not, include those on the perfect crystal, but not any shared ones behind its element's energy."]}}